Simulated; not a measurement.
{"formula": "SrVF5", "space_group": "C2/c", "property": "relaxed structure and formation energy", "method": {"name": "r²SCAN+U (U = 1 eV on V)", "program": "dft", "known_error": "On oxides and halides with a U in our tests, it missed measured formation enthalpies by 0.03 eV per atom and volumes by 1% on average. Its competing phases and elements may have used any of our builds. Put on one zero, their energies agreed within 0.13 meV per atom in nine of ten, but about one magnetic run in fifty ended in another state."}, "notes": ["A learned potential took the relaxation's first steps, and DFT finished it. No distortion of lower symmetry was looked for, except any that an order of spins or orbitals brings, so the crystal may be unstable against one.", "The hull is built from a list of measured and predicted phases of these elements, in the same method. Most of those were relaxed by a learned potential and then loosely by DFT, which in a few left the potential's cell as it was.", "The energies of the metals with a U, and of O₂, F₂ and Cl₂, each have a shift that is fitted to measured formation enthalpies.", "In our tests on fluorides of Cr and Co, the method favoured the metal's higher valence by about 0.2 eV per metal atom, which bears on the energy above the hull.", "A label such as F1 counts that element's sites, in the structure's order.", "The formation energy is relative to fcc Sr (ferromagnetic in r²SCAN, unlike the real metal; the moments lower that metal by about 8 meV per Sr atom), V's fitted energy and F₂'s fitted energy.", "In our tests on five chlorides and bromides, the gap in r²SCAN with a U was up to 1.5 eV too narrow. We have tested no fluoride, whose gap may be several eV too narrow.", "r²SCAN+U can choose the wrong magnetic order, or give one to a crystal that really has none."], "caution": "Some of these results are doubtful; see the notes after them.", "values": {"formation_energy_eV_per_atom": -3.651, "energy_above_hull_meV_per_atom": 21, "band_gap_eV": 1.89, "gap_is_direct": true, "least_direct_gap_eV": 1.89, "density_g_per_cm3": 3.44, "volume_Å3_per_atom": 16.09, "magnetic_order": "antiferromagnetic", "kind_of_order_is_decided_in_this_method": true, "net_moment_μB_per_formula_unit": 0.0, "dimensions_of_bonding": 3, "is_polar": false, "nearest_neighbours_Å": {"V–F": 1.89, "Sr–F": 2.38}, "neighbours": {"Sr": "7 F at 2.38 to 2.55 Å [distorted SrF₇ pentagonal bipyramid]", "V": "6 F (2 at 1.89, 2 at 1.94 and 2 at 2.03 Å) [VF₆ octahedron, angles 85 to 95°]", "F1": "2 V at 2.03 Å (153° apart) and 1 Sr at 2.55 Å", "F2": "1 V at 1.94 Å and 2 Sr at 2.45 and 2.51 Å", "F3": "1 V at 1.89 Å and 1 Sr at 2.38 Å"}, "shortest_distances_of_other_pairs_Å": {"Sr–V": 3.61, "V–V": 3.95}, "lowest_mixture_of_other_formulas": [{"formula": "Sr2VF7", "space_group": "P2_1/c", "share_of_atoms": 0.714, "formation_energy_eV_per_atom": -3.856, "structure_is_by_analogy": true}, {"formula": "VF3", "space_group": "R-3c", "share_of_atoms": 0.286, "formation_energy_eV_per_atom": -3.192}], "energy_above_that_mixture_meV_per_atom": 15}, "measured": ["Measured on SrVF5 (P21/c): volume 13.46 Å³/atom (diffraction)."], "structure": {"cell": {"a": 9.391, "b": 6.699, "c": 7.906, "beta": 115.07}, "sites": [["Sr", "4e", 0, 0.4508, 0.25], ["V", "4a", 0, 0, 0], ["F", "4e", 0, 0.0709, 0.25], ["F", "8f", 0.0108, 0.2859, 0.9711], ["F", "8f", 0.2212, 0.0173, 0.6133]], "relaxed_in": "r²SCAN+U (U = 1 eV on V)", "before_relaxation": {"source": "a calculated one from the Alexandria database", "space_group": "C2/c", "cell": {"a": 9.513, "b": 6.798, "c": 8.03, "beta": 115.15}, "sites": [["Sr", "4e", 0, 0.4527, 0.25], ["V", "4a", 0, 0, 0], ["F", "4e", 0, 0.0722, 0.25], ["F", "8f", 0.0103, 0.2873, 0.9716], ["F", "8f", 0.2228, 0.0168, 0.614]]}}, "notes_on_the_results": {"notes": ["Through its 7 F, Sr shares edges with 2 Sr and 2 V, and corners with 4 V. Through its 6 F, V shares edges with 2 Sr, and corners with 4 Sr and 2 V (V–F–V 153°).", "The crystal lies 21 meV per atom above another structure of this formula, a measured one (COD 1534687) in space group P2_1/c. That structure has a formation energy of −3.672 eV per atom and 13.4 Å³ per atom, and is listed with 56 atoms in its primitive cell. On its own mesh of k-points, that structure's gap is 1.8 eV in r²SCAN+U (a full calculation may find another magnetic order, and a gap that differs by about 1 eV).", "Occupations of the d shells' natural orbitals, out of 1 for each spin, with U = 1 eV on V: V, majority 0.99 × 2, 0.23, 0.16, 0.13 and minority 0.19, 0.15, 0.10, 0.07, 0.06.", "The electrons with a U may settle in several states, and this is the lowest that a search found in this cell.", "The band gap is direct, at the zone-boundary point k = (0.5, 0.5, 0). Here k is in the reciprocal axes of the conventional cell."]}, "run_times": {"relaxation_and_ground_state": ["The learned potential PET-OMat, first guess at the structure, which DFT may not use (14 atoms): 9 s on 4 vCPUs (AMD EPYC).", "r²SCAN+U single point, 14 runs: from 7 s (14 atoms, 32 k-points, light settings) to 24 s (28 atoms, 16 k-points, spin-polarised, light settings) on 4 vCPUs (AMD EPYC), summing to 3.9 min.", "r²SCAN+U single point, 5 runs (spin-polarised): from 10 s (28 atoms, 24 k-points, light settings) to 32 s (14 atoms, 196 k-points) on 16 vCPUs (AMD EPYC), summing to 88 s.", "r²SCAN+U search for the lowest filling of the orbitals, 2 runs (14 atoms, 12 k-points, spin-polarised, light settings): 9 s to 1.9 min each on 4 vCPUs (AMD EPYC).", "r²SCAN+U relaxation (14 atoms, 48 k-points, spin-polarised, 5 steps): 15 s on 16 vCPUs (AMD EPYC).", "r²SCAN+U single point with band energies, 2 runs (14 atoms, 196 k-points, spin-polarised): 26 s (bands at 76 k-points) and 33 s (bands at 181 k-points) on 16 vCPUs (AMD EPYC).", "Together these used 68 vCPU-minutes."]}}